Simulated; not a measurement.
{"material": "amorphous Sb₃₃Te₃₅Se₃₂", "family": "infrared chalcogenide glasses", "design": {"base": "Se", "second": "Te", "second_percent": 35, "third": "Sb", "third_percent": 33, "fourth": null, "fourth_percent": 0}, "nominal_atomic_percent": {"Sb": 33.0, "Se": 32.0, "Te": 35.0}, "method": "One cell of this glass, which learned potentials quenched from the melt and DFT then relaxed. One cell's values scatter about the glass's. The melts were cooled under a load, which was chosen to bring six trial glasses near their measured densities. So fast a quench leaves more disorder than a real glass has, and the composition may really crystallise or unmix. The cells were relaxed in r²SCAN+rVV10 at one k-point, without spin, first by VASP and then more tightly by our DFT code, which moved this cell's atoms by up to 0.91 Å. The density, the neighbours, the spectrum and HSE06's levels are our DFT code's, of the cells as it left them. The moduli, the formation energy and any dielectric constant are VASP's, of the cells as VASP had left them. A cell counts as relaxed if no force is over 0.15 eV/Å. A learned potential proposes how the ions follow a strain or a field, and directions in which it slides are pinned. That can leave one cell's modulus a fifth too high. The moduli are Voigt's averages, an upper bound. Neighbours are counted within 0.4 Å of the sum of their covalent radii but not across four-membered rings, and their means are over the atoms. The mean bond length averages each kind of bond's median. The formation energy is from the elements' crystals and molecules, whose runs had their own cutoff and k-meshes, with no correction. The electrons' responses are plain r²SCAN's. The spectrum is our DFT code's, of independent electrons on a 2×2×2 mesh, with the empty bands raised by HSE06's shift. Tauc's line is fitted where α is 100,000 to 400,000 per cm. The index is at 1550 nm, from that spectrum alone. The index leaves out the defects' absorption, below the Tauc gap or under 0.25 eV in r²SCAN. From that cut up to the foot of the range of Tauc's fit, or to 0.2 eV above the cut if that is higher, ε₂ is capped by a curve of Tauc's form, (1 − cut/E)², which is scaled to meet the spectrum there, so that ε₂ falls to zero with no step. That shape is a choice. The cut, and the share of ε₂ that the cap keeps, are the whole glass's. A nearly gapless cell's index can be a fifth from the others'. In plain r²SCAN this cell's gap is 0.81 eV at Γ, but 0.63 eV on the spectrum's mesh, so a gap at Γ overstates its band gap.", "check_against_measurements": {"summary": "Against measurements on chalcogenide films and glasses, this method's mean error, and its root-mean-square error in a change, were: density 3% low and 4% (32 cases, and 1 with no value); Young's modulus 14% low and 20% (32 cases); index 7% high and 11% (18 cases); dielectric constant κ 4% high and 24% (8 cases, and 2 with no value); Tauc gap 22% low and 29% (27 cases). Over amorphous materials of all sorts, they were 1% high and 2% for 50 bond lengths, and 1% high and 13% for 53 coordination numbers. Between like materials the Tauc gap did no better than predicting no change. There were too few cases to judge dielectric constant κ. No formation energy or thermal conductivity was compared. The check didn't have the cap on the spectrum, or our DFT code's relaxation, spectra and levels, so the errors with those are untested.", "properties": {"density": {"bar": "met", "least_change_taken_as_resolved": "10%"}, "Young's modulus": {"bar": "missed, with an error in a change of 20%, against a bar of 13% and 44% for predicting no change", "least_change_taken_as_resolved": "22%"}, "refractive index": {"bar": "missed, with an error in a change of 11%, against a bar of 3.5% and 22% for predicting no change", "least_change_taken_as_resolved": "13%"}, "mean bond length": {"bar": "missed, with an error in a change of 2.7% among films, against a bar of 2% and 22% for predicting no change", "least_change_taken_as_resolved": "4%"}, "mean coordination number": {"bar": "missed, with an error in a change of 13% (15% among films), against a bar of 10% and 69% for predicting no change", "least_change_taken_as_resolved": "17%"}}, "failed": {"Tauc gap, between like materials": "an error in a change of 29%, against a bar of 9% and 24% for predicting no change"}}, "atoms_in_the_cell": {"Sb": 32, "Se": 31, "Te": 34}, "density_g_per_cm3": 5.523, "youngs_modulus_gpa": null, "mean_coordination": 2.495, "mean_bond_length_angstrom": 2.758, "formation_energy_ev_per_atom": -0.079, "refractive_index": 3.876, "tauc_gap_ev": 1.041, "bulk_modulus_gpa": null, "shear_modulus_gpa": null, "hse06_gap_between_levels_at_gamma_ev": 1.109, "failures": [], "structure_from_the_learned_potential": {"cubic_cell_side_angstrom": 14.51, "positions_angstrom": {"Sb": [[3.066, 12.409, 11.641], [4.255, 6.044, 12.504], [13.261, 11.205, 14.502], [10.381, 6.945, 6.913], [14.283, 3.724, 6.707], [10.833, 14.47, 8.566], [9.544, 10.249, 9.29], [7.147, 5.005, 10.216], [14.403, 6.142, 3.094], [4.13, 13.413, 2.467], [9.314, 10.915, 0.988], [13.043, 4.274, 12.388], [4.968, 3.238, 7.191], [3.643, 8.803, 9.391], [9.037, 2.925, 5.624], [1.301, 14.166, 4.45], [7.349, 13.806, 5.136], [1.009, 1.214, 13.862], [10.921, 7.227, 0.262], [8.494, 6.715, 3.248], [0.171, 8.366, 7.193], [3.709, 11.22, 5.666], [12.168, 0.223, 12.245], [3.123, 7.542, 1.194], [7.369, 9.757, 5.741], [2.861, 3.903, 4.321], [0.502, 8.552, 12.194], [4.513, 1.232, 10.223], [5.843, 10.707, 13.784], [0.402, 0.11, 9.348], [11.321, 11.34, 6.057], [8.998, 13.0, 12.464]], "Se": [[2.405, 6.458, 3.837], [11.2, 12.922, 14.439], [0.63, 1.212, 6.904], [2.234, 4.65, 6.79], [0.252, 13.803, 12.247], [12.56, 1.618, 9.895], [13.481, 6.654, 5.649], [8.396, 5.395, 5.99], [5.845, 7.982, 4.331], [9.016, 11.955, 7.341], [12.927, 2.211, 14.147], [2.443, 0.871, 2.235], [11.789, 9.564, 8.218], [5.47, 11.362, 11.234], [3.127, 13.529, 9.194], [11.184, 2.799, 6.972], [9.681, 8.701, 4.428], [1.474, 10.091, 10.143], [6.369, 7.131, 11.506], [3.641, 8.519, 13.222], [11.237, 12.717, 10.474], [2.003, 11.968, 3.134], [6.941, 11.609, 3.78], [7.376, 1.97, 7.4], [13.629, 6.143, 14.084], [5.402, 5.515, 8.36], [12.642, 13.372, 6.932], [5.368, 4.418, 4.937], [5.604, 3.478, 11.67], [10.853, 5.648, 2.293], [12.761, 9.884, 12.304]], "Te": [[3.292, 11.617, 0.195], [4.775, 9.534, 2.477], [14.318, 10.331, 5.186], [1.55, 3.554, 12.31], [14.143, 3.244, 3.941], [14.101, 6.607, 10.285], [2.985, 8.261, 6.654], [8.101, 8.124, 0.752], [5.696, 5.574, 0.841], [11.004, 4.849, 8.862], [1.763, 2.568, 9.697], [4.013, 0.377, 12.86], [6.45, 1.261, 3.287], [7.159, 13.103, 0.22], [8.085, 7.96, 8.27], [7.058, 13.874, 10.334], [7.33, 3.374, 14.338], [11.89, 9.669, 1.949], [10.056, 5.222, 12.608], [8.663, 1.717, 10.274], [13.553, 13.522, 2.83], [9.082, 10.112, 12.739], [3.913, 3.452, 1.342], [1.422, 4.725, 0.671], [0.629, 8.781, 1.575], [11.606, 0.807, 3.502], [5.445, 10.986, 7.851], [8.591, 2.746, 2.207], [1.213, 12.026, 6.863], [2.478, 6.124, 10.003], [9.88, 13.15, 3.704], [4.329, 14.179, 5.537], [9.493, 1.545, 12.913], [11.004, 7.109, 10.807]]}}, "structure_relaxed_by_dft": {"cubic_cell_side_angstrom": 14.754, "positions_angstrom": {"Sb": [[3.206, 12.781, 12.152], [4.205, 6.111, 12.702], [13.68, 11.507, 14.393], [10.751, 7.145, 7.017], [14.731, 3.588, 7.376], [10.885, 0.249, 8.327], [9.448, 10.104, 9.231], [7.163, 5.146, 10.496], [14.61, 6.295, 3.815], [4.534, 13.609, 2.444], [9.727, 11.138, 0.754], [13.166, 4.452, 12.65], [4.764, 3.442, 7.477], [3.922, 9.252, 9.673], [9.434, 2.869, 5.46], [1.435, 14.677, 4.014], [7.404, 14.025, 5.232], [0.23, 1.349, 14.45], [11.232, 7.134, 0.25], [8.814, 6.732, 3.262], [0.39, 8.908, 7.495], [4.006, 11.72, 6.006], [11.922, 0.147, 12.189], [3.092, 7.545, 1.158], [7.416, 9.781, 5.567], [2.842, 3.851, 4.452], [0.575, 9.005, 12.333], [4.482, 1.275, 10.415], [5.938, 10.661, 14.124], [0.49, 0.171, 9.613], [11.488, 11.598, 6.088], [8.461, 13.221, 11.697]], "Se": [[2.451, 6.392, 4.021], [11.5, 12.907, 14.616], [0.589, 1.116, 7.104], [2.366, 4.706, 7.025], [0.13, 14.228, 12.695], [12.496, 1.572, 9.991], [13.963, 6.893, 6.318], [8.713, 5.377, 5.627], [5.824, 7.946, 4.338], [9.14, 11.864, 7.277], [12.497, 2.329, 14.151], [2.717, 0.696, 1.856], [11.79, 9.26, 8.515], [5.49, 11.486, 11.686], [3.104, 13.832, 9.595], [11.438, 2.741, 7.052], [9.665, 8.959, 4.384], [1.651, 10.429, 10.375], [6.294, 7.298, 11.733], [3.603, 8.67, 13.575], [10.811, 12.998, 10.475], [2.435, 12.321, 3.47], [6.892, 11.841, 3.833], [7.546, 2.146, 7.118], [13.741, 6.19, 14.478], [5.554, 5.676, 8.494], [12.78, 13.557, 7.122], [5.321, 4.245, 5.101], [5.536, 3.687, 11.862], [11.151, 5.8, 2.488], [13.092, 10.354, 12.131]], "Te": [[3.547, 11.815, 0.366], [4.568, 9.52, 2.67], [0.037, 10.811, 5.451], [1.448, 3.581, 13.019], [14.138, 3.567, 4.563], [0.0, 6.793, 10.647], [3.159, 8.616, 6.953], [8.181, 8.045, 0.472], [5.748, 5.628, 0.94], [11.191, 5.153, 9.062], [1.721, 2.643, 10.231], [4.429, 0.415, 13.082], [6.774, 1.288, 3.29], [7.596, 12.927, 0.299], [8.179, 7.859, 8.083], [6.982, 14.262, 9.393], [7.305, 3.489, 14.642], [13.025, 9.474, 1.62], [10.247, 5.24, 12.893], [8.451, 1.994, 9.693], [13.989, 13.903, 2.409], [9.225, 9.627, 13.156], [3.91, 3.533, 1.527], [1.352, 4.642, 0.984], [1.005, 9.263, 2.286], [11.905, 0.504, 3.578], [5.616, 11.385, 8.392], [8.848, 2.729, 2.024], [1.5, 12.436, 7.164], [2.734, 6.353, 10.131], [10.226, 13.116, 3.829], [4.607, 14.595, 5.716], [9.128, 1.095, 12.583], [11.088, 7.211, 11.023]]}}, "structure_as_vasp_had_left_it": {"cubic_cell_side_angstrom": 14.708, "positions_angstrom": {"Sb": [[3.198, 12.741, 11.993], [4.245, 6.109, 12.683], [13.404, 11.345, 14.564], [10.723, 7.157, 6.983], [14.641, 3.462, 7.072], [10.981, 0.064, 8.428], [9.535, 10.146, 9.295], [7.199, 5.107, 10.448], [14.628, 6.261, 3.372], [4.404, 13.442, 2.426], [9.518, 11.329, 0.908], [13.078, 4.489, 12.582], [4.758, 3.427, 7.407], [3.847, 9.2, 9.528], [9.326, 2.899, 5.591], [1.302, 14.467, 3.975], [7.297, 14.023, 5.293], [0.396, 1.457, 14.374], [11.111, 7.151, 0.385], [8.753, 6.722, 3.405], [0.273, 8.639, 7.326], [3.871, 11.487, 5.87], [12.151, 0.194, 12.158], [3.173, 7.595, 1.273], [7.468, 9.851, 5.675], [2.885, 3.869, 4.377], [0.589, 8.936, 12.283], [4.548, 1.332, 10.446], [5.91, 10.729, 13.972], [0.561, 0.11, 9.583], [11.467, 11.559, 6.052], [8.702, 13.199, 12.061]], "Se": [[2.464, 6.442, 3.963], [11.292, 12.949, 14.502], [0.777, 1.032, 7.077], [2.307, 4.692, 6.924], [0.247, 14.205, 12.684], [12.619, 1.602, 9.921], [13.781, 6.804, 5.932], [8.602, 5.425, 5.776], [5.942, 7.977, 4.423], [9.182, 11.963, 7.393], [12.594, 2.365, 14.156], [2.667, 0.651, 1.913], [11.829, 9.31, 8.438], [5.525, 11.509, 11.499], [3.204, 13.798, 9.492], [11.417, 2.899, 7.008], [9.726, 8.917, 4.455], [1.552, 10.368, 10.237], [6.351, 7.251, 11.696], [3.668, 8.596, 13.525], [11.099, 12.993, 10.454], [2.269, 12.107, 3.302], [6.993, 11.847, 3.827], [7.488, 2.106, 7.307], [13.745, 6.257, 14.373], [5.479, 5.646, 8.533], [12.86, 13.46, 7.075], [5.373, 4.334, 5.081], [5.656, 3.614, 11.9], [11.121, 5.753, 2.583], [12.985, 10.183, 12.267]], "Te": [[3.443, 11.677, 0.294], [4.85, 9.515, 2.597], [14.691, 10.616, 5.329], [1.442, 3.607, 12.742], [14.351, 3.293, 4.253], [14.659, 6.761, 10.54], [3.098, 8.457, 6.849], [8.213, 8.024, 0.578], [5.697, 5.567, 1.0], [11.174, 5.144, 9.039], [1.744, 2.641, 10.087], [4.227, 0.466, 13.084], [6.611, 1.246, 3.289], [7.332, 13.189, 0.093], [8.179, 7.929, 8.138], [7.081, 14.242, 9.875], [7.379, 3.458, 14.632], [12.142, 9.694, 1.823], [10.157, 5.156, 12.83], [8.587, 1.93, 9.867], [13.782, 14.005, 2.295], [9.228, 9.708, 13.273], [3.861, 3.507, 1.426], [1.296, 4.79, 0.842], [0.562, 8.821, 1.772], [11.95, 0.664, 3.826], [5.559, 11.225, 8.169], [8.739, 2.756, 2.22], [1.407, 12.261, 7.062], [2.706, 6.303, 10.11], [10.149, 13.276, 3.899], [4.451, 14.431, 5.632], [9.367, 1.193, 12.698], [11.039, 7.185, 11.061]]}}, "notes_on_the_results": {"why_null": "Values of youngs_modulus_gpa, bulk_modulus_gpa and shear_modulus_gpa that aren't known to be sound are left out."}, "run_times": ["melt and quench on a learned NEP in LAMMPS, and an anneal on PET-MAD-S 1.6, 6 runs (97 to 103 atoms): 778 to 1,033 s each on 4 vCPUs (AMD EPYC).", "r²SCAN+rVV10 relaxation in our DFT code, 6 runs (97 to 103 atoms): 106 to 757 s each on 8 vCPUs (AMD EPYC, Intel Xeon).", "r²SCAN optical spectrum and HSE06 levels in our DFT code, 6 runs (97 to 103 atoms): 128 to 286 s each on 16 vCPUs (AMD EPYC, Intel Xeon)."]}